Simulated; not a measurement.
{"formula": "Sr6Al7O16F", "space_group": "I-42d", "property": "point defect", "of": {"defect": "N on O's site", "site": ["O", "16e", 0.0378, 0.2021, 0.7262]}, "method": {"name": "r²SCAN supercell at one k-point, searched from several starting structures in PBEsol, relaxed in VASP, given its energies by single points in our DFT code, corrected for its size, and set against HSE06's band edges", "program": "VASP 6.6.1 for the supercells' structures, with our DFT code for their energies, our DFT code for the band edges and the permittivity, and pydefect 0.10.1 for the correction", "known_error": "Twenty-four acceptors' levels were 0.26 eV from measured ones on average, and mostly too deep; formation energies were 0.5 eV off for Schottky and Frenkel pairs, nearly all in halides, and a like calculation of neutral oxygen vacancies was 0.8 eV off. All those tests but the oxygen vacancies' had VASP's energies for the supercells, and not our DFT code's. The cells weren't relaxed again in our DFT code, which would usually change the energies only slightly. A capture's relaxation and emission peak are more sensitive to that."}, "notes": ["The remaining notes are on the crystal's structure and ground state.", "The gap in r²SCAN is typically 20 to 30% too narrow, by our tests."], "caution": "Some of these results are doubtful; see the notes after them.", "values": {"host_band_gap_eV": 5.26, "stable_charges": [1, 0, -1], "transition_levels": [{"charges": "+1/0", "above_valence_band_eV": 1.26, "below_conduction_band_eV": 4.0}, {"charges": "0/-1", "above_valence_band_eV": 2.75, "below_conduction_band_eV": 2.51}], "formation_energy_with_fermi_level_at_valence_band_top_eV": {"+1": null, "0": 2.35, "-1": 5.1}, "formation_energy_with_fermi_level_in_mid_gap_eV": 2.35, "growth_for_these_energies": {"favours_the_defect": "most", "chemical_potentials_from_elements_at_0_K_eV": {"N": -1.03, "O": -4.28}, "in_equilibrium_with": ["N₂ gas at 1000 K and 1 bar", "solid Sr₃Al₄O₉ (structure by analogy)", "solid Sr₂Al₃O₆F (structure by analogy)", "solid Sr₃AlO₄F from the Materials Project", "solid AlN from the Materials Project"]}, "unpaired_electrons": {"+1": null, "0": 1, "-1": 0}, "capture_of_a_carrier": {"charge_before": -1, "captures": "hole", "zero_phonon_line_eV": 2.75, "relaxation_energy_eV": 1.2, "mean_phonon_energy_meV": 66, "huang_rhys_factor": 18.1, "classical_barrier_to_nonradiative_capture_eV": 0.5, "emission_peak_if_radiative_eV": 1.55, "emission_width_at_300_K_eV": 0.72}}, "structure": {"cell": {"a": 12.376, "c": 12.187}, "sites": [["Sr", "8c", 0, 0, 0.2993], ["Sr", "8d", 0.1057, 0.25, 0.125], ["Sr", "8d", 0.6403, 0.25, 0.125], ["Al", "4a", 0, 0, 0], ["Al", "8d", 0.3731, 0.25, 0.125], ["Al", "16e", 0.0163, 0.7301, 0.392], ["O", "16e", 0.0378, 0.2021, 0.7262], ["O", "16e", 0.048, 0.6021, 0.3373], ["O", "16e", 0.0669, 0.1907, 0.3119], ["O", "16e", 0.1474, 0.7153, 0.8309], ["F", "4b", 0, 0, 0.5]], "relaxed_in": "r²SCAN", "starting_structure": "a guess, made by putting other elements into another crystal's structure, and relaxing or resizing it with learned potentials"}, "ground_state": {"method": "r²SCAN", "program": "our DFT code", "energy_above_hull_meV_per_atom": 1, "magnetic_order": "none"}, "notes_on_the_results": {"notes": ["Charges from +1 to −1 were calculated, in a supercell of 60 atoms whose images lie 10.7 Å apart. There, at one mean-value k-point, away from Γ, VASP relaxed twelve defect structures with PBEsol, and then, with r²SCAN, the best at each charge that the defect held. A relaxation stops, often at its first step in the second functional, once it is predicted to gain under 4 meV more in the first or 8 meV in the second, and that gain is counted. One that runs out of steps may have up to 50 meV left. The size correction (after Kumagai and Oba) uses a static permittivity of 9.0 to 9.4 by axis. Of three sites it is on the one that is lowest at a charge of −1, by 0.01 and 0.70 eV in PBEsol. Its other charges were started only there, and on another site its levels may differ. Of the four sites that O has, only three were calculated.", "Aligned by the mean electrostatic potential, HSE06's valence-band top lies 0.79 eV below r²SCAN's, and its conduction-band bottom 0.30 eV above r²SCAN's, whose gap is 4.17 eV with the supercell's settings. Unless it is said below, a deep level stays put while those edges move, so its depth changes by that edge's shift.", "The formation energies and levels are from single points in our DFT code with r²SCAN, at the same k-point, on the structures that VASP relaxed: the perfect cell's and the defect's at charges of +1, 0 and −1. The elements' energies are our DFT code's too, as the chemical potentials are. The structures, the spins, the orbitals that decide which states count and the relaxation that follows a capture are VASP's. So are r²SCAN's own gap and band edges above, and the energy by which the perfect crystal traps a carrier, which therefore compares only roughly with the energies here.", "At a charge of −1, it has 2 Al at 1.78 Å and 2 Sr at 2.57 Å, where O had 2 Al at 1.77 Å and 2 Sr at 2.56 to 2.59 Å. At a charge of 0, with one unpaired electron and 83% of the atoms' spin on one N, it has 2 Al at 1.85 Å and 2 Sr at 2.70 to 2.73 Å, where O had 2 Al at 1.77 Å and 2 Sr at 2.56 to 2.59 Å. At a charge of +1, with two unpaired electrons and 73% of the atoms' spin on one N, it has 2 Al at 1.90 Å, where O had 2 Al at 1.77 Å and 2 Sr at 2.56 to 2.59 Å (of which 2 Sr are now 2.89 to 2.96 Å away), and lies 0.3 Å off the site.", "At a charge of −1 the defect can capture a hole from the valence-band top, which frees 2.75 eV. The atoms then move, by 2.8 amu^½ Å in mass-weighted distance, and give 1.20 eV to phonons, so the emission peaks at 1.55 eV. Of that relaxation, 0.54 eV is the correction for the cell's size, mostly for the ions' polarisation beyond it. The motion and its forces are only those within the cell. By the forces that set off that motion, the phonons' mean energy is 66 meV, and so the Huang–Rhys factor is 18. That makes the band 0.66 eV wide at half its height in the cold, and 0.72 eV at 300 K. The two states' parabolas cross 0.50 eV up, which is the classical barrier to capture without light. Any error in HSE06's gap passes into these energies. Stiff modes rule the phonons' mean energy, so the Huang–Rhys factor is a lower bound. The hole is taken from its band's edge, though by this method it first traps itself in this crystal, by 1.22 eV, which would lower the zero-phonon line by as much. In our tests in GaN, this method's emission peaks were 0.15 to 0.9 eV too low.", "At a charge of +1 at least one starting structure didn't settle, or rearranged the whole cell, and is left out.", "F₂, N₂ and O₂ are taken as no richer than at 1000 K and 1 bar, and all else is at 0 K. With the Fermi level less than 0.16 eV below the conduction-band bottom its energy is below zero, so it would form until it had pushed the Fermi level back.", "By this method, the last hole at a charge of +1 is bound hardly more deeply, if at all, than one that traps itself in the perfect crystal, which gains 1.22 eV with its self-interaction avoided. So it may belong or pass to the host, and that charge may not be stable. Each charge's spin was chosen at a k-point that splits degenerate levels, and in PBEsol unless another came close there, so a higher one may be the true one. Only the nearest neighbours are listed, so longer bonds may be left out. HSE06 often makes so wide a gap too narrow, by a few tenths of an eV or, in the widest, by over 2 eV, so levels may lie further from one edge or both than is given, and one just inside the true gap may be missed. The edges' error also passes into the formation energies of charged states, and of those with a shallow or localised carrier.", "With two or more holes, this defect may have a lower structure than the search found, since the atoms around it can then bond or move in more ways than were tried. So the values that this is likeliest to change aren't given, and the others are for the structures that were found."]}, "run_times": {"this_property": ["Our DFT code, r²SCAN single point (60 atoms, 16 k-points): 46 s on 4 vCPUs (Intel Xeon).", "Our DFT code, HSE06 single point (60 atoms, 2×2×2 k-mesh): 3.4 min on 32 vCPUs (Intel Xeon).", "Our DFT code, r²SCAN single point with band energies (60 atoms, 3×3×3 k-mesh, bands at 4 k-points): 20 s on 16 vCPUs (Intel Xeon).", "Our DFT code, r²SCAN DFPT Γ-point phonons, permittivity and Born charges with their ground state (60 atoms, 16 k-points, further k-points of its own for the field's response): 4.0 min on 16 vCPUs (Intel Xeon).", "pydefect, finite-size charge corrections, 12 runs: 1 to 4 s each on 4 vCPUs, summing to 37 s.", "Our DFT code, r²SCAN single point, 4 runs (60 atoms, 1 k-point): from 25 s (charged cell) to 56 s (spin-polarised, charged cell) on 4 vCPUs (Intel Xeon), summing to 2.4 min.", "Its runs, timed or not, include those on the perfect crystal, and any on an element, but not those behind its hull of competing phases."]}}